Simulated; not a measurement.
{"formula": "Ti6Sn2As", "space_group": "P-62m", "property": "orbital make-up of the electronic states", "method": {"name": "r²SCAN, with Löwdin's projections of the states", "program": "our DFT code", "known_error": "In our tests on 61 crystals, our DFT code and VASP agreed within 0.05 eV on a centre and 1 point on a share nine times in ten, but another choice of orbitals often changes a share by 10 to 60% of itself, and typically moves a centre by 0.1 eV, or by 0.3 for an early metal's d and 0.7 for a metal's p."}, "notes": ["Our DFT code projects the states on free atoms' orbitals, made orthogonal by Löwdin's method, and our own script averages over energy, so counts and shares are approximate.", "A shell's centre is the mean energy of the middle 80% of its filled states, over all its element's atoms, and its marks are the means around their 10% and 90% points. Its count includes its share of the bonds, so a formally empty shell has one too.", "Energies are from the Fermi level, and states are counted down to −17 eV. A shell may have gaps between its marks, so its centre is a mean and needn't be a level. Weight in a distant band can pull a mark far out, and the centre too.", "Densities of states are of both spins, and are converged to about 5%, except beside narrow peaks and in dips. Those at the Fermi level are averaged over about 0.1 eV, so beside a steep edge they take in its tail.", "The rest of the states lies in shells that aren't named, such as most elements' outer s, or in no orbital, as between the atoms. Most metals' empty p shells aren't projected on, so their neighbours' counts and shares take in part of that weight.", "These states are calculated without spin–orbit coupling, which would split Sn 5p."], "values": {"filled_shells": {"Ti 3d": {"electrons_per_atom": 3.0, "centre_eV": -1.47, "lower_mark_eV": -4.4, "upper_mark_eV": -0.4}, "Sn 5s": {"electrons_per_atom": 1.4, "centre_eV": -8.17, "lower_mark_eV": -9.2, "upper_mark_eV": -5.5}, "Sn 5p": {"electrons_per_atom": 3.2, "centre_eV": -2.93, "lower_mark_eV": -4.9, "upper_mark_eV": -1.4}, "As 4s": {"electrons_per_atom": 1.5, "centre_eV": -12.41, "lower_mark_eV": -12.8, "upper_mark_eV": -10.7}, "As 4p": {"electrons_per_atom": 3.8, "centre_eV": -4.53, "lower_mark_eV": -5.6, "upper_mark_eV": -3.0}}, "states_at_the_fermi_level_per_eV_per_atom": 0.55, "mean_states_per_eV_per_atom_in_ranges_from_the_fermi_level": {"−1.5 to 0 eV": 1.01, "−0.3 to 0 eV": 0.46, "0 to 0.3 eV": 0.67, "0 to 1.5 eV": 0.93}, "shares_at_the_fermi_level_percent": {"Ti 3d": 91, "Sn 5p": 4, "As 4p": 1, "the rest": 4}, "states_at_the_fermi_level_per_eV_per_atom_of_its_element": {"Ti 3d": 0.75, "Sn 5s": 0.002, "Sn 5p": 0.1, "As 4s": 0.003, "As 4p": 0.033}}, "structure": {"cell": {"a": 7.179, "c": 3.612}, "sites": [["Ti", "3f", 0.2452, 0, 0], ["Ti", "3g", 0.616, 0, 0.5], ["Sn", "2c", "1/3", "2/3", 0], ["As", "1b", 0, 0, 0.5]], "relaxed_in": "r²SCAN", "starting_structure": "a calculated one from the Open Quantum Materials Database"}, "ground_state": {"method": "r²SCAN", "program": "our DFT code", "energy_above_hull_meV_per_atom": 0, "magnetic_order": "none"}, "notes_on_the_results": {"notes": ["Within 1.5 eV of the Fermi level the density of states, per eV and atom and averaged over about 0.1 eV, is highest (1.97) at −1.10 eV. It stays above half of that from −1.28 to −0.58 eV. Within 1.5 eV of the Fermi level it is lowest (0.39) at the lower end of that range."]}, "run_times": {"this_property": ["Our DFT code, r²SCAN single point with density of states (9 atoms, 360 k-points, 2,178-point k-mesh for the density of states): 25 s on 16 vCPUs (AMD EPYC)."]}}